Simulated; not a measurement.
{"formula": "Cs4La3PaSe8", "space_group": "R-3m", "property": "altermagnetism and spin splitting", "method": {"name": "r²SCAN+rVV10", "program": "dft", "known_error": "Its classing of a given order agreed with a second analysis for all 137 antiferromagnets in our tests, so it is as sure as the calculated order and structure."}, "notes": ["These values belong to the calculated collinear order, which may well not be the real one, and another order would have others.", "The values leave out spin–orbit coupling.", "The remaining notes are on the crystal's structure and ground state.", "Few compounds of Pa have been made, so a missing competing phase is likelier than usual.", "A partly filled 5f shell has several states in r²SCAN, and a calculation can end in one that is up to 0.1 eV per atom above the lowest, with another gap and another ranking of the magnetic orders.", "The moments on protactinium are the spins alone, without the orbital moment, which opposes the spin and is usually as large or larger. The real moments on protactinium, and their order, may be quite different, or they may vanish.", "r²SCAN+rVV10 can give a metal moments that are too large, or that the real one lacks, and can choose the wrong order."], "caution": "The crystal's structure or ground state is in some doubt; see the notes after the results.", "structure": {"cell": {"a": 8.815, "c": 24.991}, "sites": [["Cs", "3a", 0, 0, 0], ["Cs", "9e", 0.5, 0, 0], ["La", "9d", 0.5, 0, 0.5], ["Pa", "3b", 0, 0, 0.5], ["Se", "6c", 0, 0, 0.2318], ["Se", "18h", 0.1618, 0.8382, 0.5641]], "relaxed_in": "r²SCAN+rVV10", "starting_structure": "a calculated one from the Alexandria database"}, "values": {"is_altermagnet": false, "largest_spin_moment_within_a_sphere_μB": 1.29}, "ground_state": {"method": "r²SCAN+rVV10", "program": "dft", "energy_above_hull_meV_per_atom": 12, "magnetic_order": "antiferromagnetic", "kind_of_order_is_decided_in_this_method": false}, "notes_on_the_results": {"notes": ["In the calculated order, spins are parallel out to 8.82 Å, and opposed in all of the Pa–Pa pairs at 9.76 Å and in all at 13.15 Å. The real crystal's pattern can be another.", "It isn't an altermagnet, since a translation takes one spin's atoms to the other's, which makes the two spins' bands the same at every k-point. None of the orders that were searched is one.", "The remaining notes are on the crystal's structure and ground state.", "The magnetic order is undecided, since the lowest states are too close to rank with confidence.", "The ground state's Fermi level lies about 0.5 eV above a gap of about 2.1 eV, with 4 electrons between them for every 32 atoms. r²SCAN puts the filled 5f levels of protactinium too high and the empty ones too low, which can close a gap."]}}